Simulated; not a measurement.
{"formula": "SrCu2GeS4", "space_group": "P3_221", "property": "point defect", "of": {"defect": "interstitial H"}, "method": {"name": "r²SCAN supercell at one k-point, searched from several starting structures in PBEsol, corrected for its size, and set against HSE06's band edges", "program": "VASP 6.6.1, with our DFT code for the band edges and the permittivity, and pydefect 0.10.1 for the correction", "known_error": "Hydrogen's levels were 0.07 eV from measured ones on average in eight semiconductors; formation energies were 0.5 eV off for Schottky and Frenkel pairs, nearly all in halides, and a like calculation of neutral oxygen vacancies was 0.8 eV off."}, "notes": ["Charges from +1 to −1 were calculated, in a supercell of 72 atoms whose images lie 10.6 Å apart. There, at one mean-value k-point, away from Γ, VASP relaxed twelve defect structures with PBEsol, and then, with r²SCAN, the best at each charge that the defect held. A relaxation stops, often at its first step in the second functional, once it is predicted to gain under 4 meV more in the first or 8 meV in the second, and that gain is counted. One that runs out of steps may have up to 50 meV left. The size correction (after Kumagai and Oba) uses a static permittivity of 10.7 to 11.0 by axis.", "H₂ is taken as no richer than at 1000 K and 1 bar, and all else is at 0 K. Steam and hydrogen's other gaseous compounds are counted only as solids at 0 K, so in a crystal that hydrogen reduces easily the true formation energy is higher.", "The remaining notes are on the crystal's structure and ground state.", "r²SCAN puts Cu's and Ag's filled d levels too high, so such a compound's gap is typically 0.6 to 1.1 eV too narrow, and can close."], "caution": "Some of these results are doubtful; see the notes after them.", "structure": {"cell": {"a": 6.138, "c": 15.208}, "sites": [["Sr", "3a", 0.4454, 0, "2/3"], ["Cu", "6c", 0.0752, 0.4237, 0.5782], ["Ge", "3b", 0.2854, 0, "1/6"], ["S", "6c", 0.0371, 0.5277, 0.948], ["S", "6c", 0.1022, 0.7674, 0.5022]], "relaxed_in": "r²SCAN", "starting_structure": "a measured one from the Crystallography Open Database"}, "values": {"host_band_gap_eV": 2.39, "stable_charges": [1, 0, -1], "transition_levels": [{"charges": "+1/0", "above_valence_band_eV": 0.85, "below_conduction_band_eV": 1.53}, {"charges": "0/-1", "above_valence_band_eV": 0.86, "below_conduction_band_eV": 1.52}], "formation_energy_with_fermi_level_at_valence_band_top_eV": {"+1": 1.0, "0": 1.85, "-1": 2.72}, "formation_energy_with_fermi_level_in_mid_gap_eV": 1.53, "growth_for_these_energies": {"favours_the_defect": "most", "chemical_potentials_from_elements_at_0_K_eV": {"H": -0.71}, "in_equilibrium_with": ["H₂ gas at 1000 K and 1 bar"]}, "unpaired_electrons": {"+1": 0, "0": 1, "-1": 0}}, "ground_state": {"method": "r²SCAN", "program": "our DFT code", "energy_above_hull_meV_per_atom": 0, "magnetic_order": "none"}, "notes_on_the_results": {"notes": ["Aligned by the mean electrostatic potential, HSE06's valence-band top lies 0.65 eV below r²SCAN's, and its conduction-band bottom 0.19 eV above r²SCAN's, whose gap is 1.54 eV with the supercell's settings. Unless it is said below, a deep level stays put while those edges move, so its depth changes by that edge's shift.", "At a charge of +1, it has 1 S at 1.38 Å. At a charge of 0, with one unpaired electron and 32% of the atoms' spin on one Cu, it has 1 Cu at 1.59 Å, and one Cu atom has moved 1.0 Å towards it. At a charge of −1, it has 1 Cu at 1.58 Å, and one Cu atom has moved 1.2 Å towards it.", "The following capture's numbers are only for information, and aren't settled, since its level may in truth be shallow. At a charge of 0 the defect can capture an electron from the conduction-band bottom, which frees 1.52 eV. The atoms then move, by 2.6 amu^½ Å in mass-weighted distance, and give 0.25 eV to phonons, so the emission peaks at 1.27 eV. Of that relaxation, 0.08 eV is the correction for the cell's size, mostly for the ions' polarisation beyond it. The motion and its forces are only those within the cell. By the forces that set off that motion, the phonons' mean energy is 43 meV, and so the Huang–Rhys factor is 5.8. That makes the band 0.24 eV wide at half its height in the cold, and 0.30 eV at 300 K. The two states' parabolas cross 1.6 eV up, which is the classical barrier to capture without light. Any error in HSE06's gap passes into these energies.", "The depth of the level (0/−1) is nearly all the valence-band top's move to HSE06's and the size correction, so it may in truth be shallow. The charge 0 is stable by only 0.01 eV, which is within this method's error, so it may not be stable at all. Only its likeliest places were calculated, so a lower one may have been missed. Only the nearest neighbours are listed, so longer bonds may be left out.", "The remaining notes are on the crystal's structure and ground state.", "The crystal's relaxation began in space group P3_2 with 24 atoms in the primitive cell, and ended within 0.03 Å of the higher symmetry of space group P3_221.", "An estimate puts this formula's other structure higher. It rests on a stored DFT result in ABINIT's r²SCAN, shifted by a fit to the scale of our DFT code's r²SCAN. Only the shift depends on a structure that a learned potential relaxed."]}, "run_times": {"this_property": ["Our DFT code, r²SCAN single point, 2 runs (24 atoms): 23 s (72 k-points) and 28 s (32 k-points) on 4 vCPUs.", "Our DFT code, HSE06 single point with band energies (24 atoms, 32 k-points, bands at 4 k-points): 4.4 min on 16 vCPUs (AMD EPYC).", "Our DFT code, r²SCAN single point with band energies (24 atoms, 50 k-points, bands at 4 k-points): 16 s on 16 vCPUs (AMD EPYC).", "Our DFT code, r²SCAN DFPT Γ-point phonons, permittivity and Born charges with their ground state (24 atoms, 36 k-points, further k-points of its own for the field's response): 4.0 min on 16 vCPUs (Intel Xeon).", "pydefect, finite-size charge corrections, 19 runs: 2 to 4 s each on 4 vCPUs, summing to 53 s.", "Its runs, timed or not, include those on the perfect crystal, and any on an element, but not those behind its hull of competing phases."]}}